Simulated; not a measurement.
{"formula": "CuInCl4", "space_group": "I-4", "property": "spin–orbit splittings at the band edges", "method": {"name": "r²SCAN with spin–orbit coupling", "program": "our DFT code", "known_error": "In our tests on 11 semiconductors with no atom heavier than tellurium, r²SCAN's split-off energies were typically 5% under the measured ones (in Carrier and Wei, arXiv:cond-mat/0403409), while its gaps are usually too narrow, and its spin splittings have had only one test against measurement (Sakano et al., arXiv:1205.3005)."}, "notes": ["The bands, and so the gap, were made self-consistent with spin–orbit coupling, with no atom moved.", "Coordinates of k are in the reciprocal axes of the conventional cell.", "The remaining notes are on the crystal's structure and ground state.", "r²SCAN binds monovalent Cu in halides too weakly against divalent Cu and the metal, by 0.3 to 0.5 eV for each Cu atom in our tests against measurement. So it makes the real CuCl, CuBr and CuI unstable, and halides with less Cu too stable.", "r²SCAN+rVV10 puts Cu's and Ag's filled d levels too high, so such a compound's gap is typically 1 to 2 eV too narrow, and can close."], "structure": {"cell": {"a": 5.277, "c": 10.815}, "sites": [["Cu", "2a", 0, 0, 0], ["In", "2c", 0, 0.5, 0.25], ["Cl", "8g", 0.2636, 0.2427, 0.1214]], "relaxed_in": "r²SCAN+rVV10", "starting_structure": "a calculated one, made by putting other elements into a structure from the Materials Project or the Crystallography Open Database and relaxing it with the learned potential PET-OMat"}, "values": {"r²SCAN_gap_without_the_coupling_eV": 1.48, "r²SCAN_gap_with_the_coupling_eV": 1.42, "valence_top_at": "zone-boundary point k = (0.5, 0.5, 0.5)", "conduction_bottom_at": "Γ", "valence_spin_splitting_meV": 40, "conduction_spin_splitting_meV": 0, "conduction_spin_splitting_coefficient_α_eV_Å": "under 0.05"}, "ground_state": {"method": "r²SCAN+rVV10", "program": "our DFT code", "energy_above_hull_meV_per_atom": 75, "magnetic_order": "none"}, "repeats": [{"of": "a study of the band edges with spin–orbit coupling", "report": ["VASP calculated the crystal again in r²SCAN with spin–orbit coupling, self-consistently and with no atom moved. VASP's levels were taken at the k-points of our DFT code's edges. The bands without the coupling are our DFT code's, and so is the finding of which levels have opposed spins.", "Band gap with the coupling: 1.42 eV, indirect, from the zone-boundary point k = (0.5, 0.5, 0.5) to Γ. At the conduction edge's k-point the direct gap is only 26 meV wider. Here k is in the reciprocal axes of the conventional cell.", "Without the coupling, neither edge is a threefold level that lies clear of the other bands, so no split-off energy is given.", "Spins at the valence edge: the band's two branches lie 40 meV apart. The edge is a valley away from the k-points at which time reversal makes them meet, so it has no linear coefficient.", "Spins at the conduction edge: the band's two branches lie within 1 meV of each other. Near Γ they have no splitting that is linear in k, or one with a coefficient under 0.05 eV Å. The fit gives about 0.013, which is too small for this tool to resolve."]}], "notes_on_the_results": {"notes": ["Without the coupling, neither edge is a threefold level that lies clear of the other bands, so no split-off energy is given.", "Spins at the valence edge: the band's two branches lie 40 meV apart, with their spins along [0 0 1]. The edge is a valley away from the k-points at which time reversal makes them meet, so it has no linear coefficient. Of such points the band comes nearest to the edge at the zone-boundary point k = (0.5, 0.5, 0), 15 meV lower, near which its branches part by 2αk, with α of 0.10 eV Å along [0 0 1], under 0.05 along [3 −1 0], and next to nothing at right angles to both.", "Spins at the conduction edge: the band's two branches lie within 1 meV of each other. Near Γ they have no splitting that is linear in k, or one with a coefficient under 0.05 eV Å. The fit gives about 0.016, which is too small to be resolved here."]}, "run_times": {"this_property": ["Our DFT code, r²SCAN single point, 2 runs (6 atoms): 8 s (75 k-points) and 14 s (245 k-points) on 4 vCPUs (Intel Xeon).", "Our DFT code, r²SCAN single point with band energies, 2 runs (6 atoms, 75 k-points): 14 s (bands at 16 k-points) and 25 s (bands at 81 k-points) on 4 vCPUs (Intel Xeon).", "Our DFT code, r²SCAN+SOC single point with band energies (6 atoms, 75 k-points, with a search for the band edges over many further k-points): 23 s on 16 vCPUs (Intel Xeon).", "Together these used 10 vCPU-minutes."]}}